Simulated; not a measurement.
{"formula": "K2Cr2O7", "space_group": "C2/c", "property": "orbital make-up of the electronic states", "method": {"name": "r²SCAN, with Löwdin's projections of the states", "program": "our DFT code", "known_error": "In our tests on 61 crystals, our DFT code and VASP agreed within 0.05 eV on a centre and 1 point on a share nine times in ten, but another choice of orbitals often changes a share by 10 to 60% of itself, and typically moves a centre by 0.1 eV, or by 0.3 for an early metal's d and 0.7 for a metal's p."}, "notes": ["Our DFT code projects the states on free atoms' orbitals, made orthogonal by Löwdin's method, and our own script averages over energy, so counts and shares are approximate.", "A shell's centre is the mean energy of the middle 80% of its filled states, over all its element's atoms, and its marks are the means around their 10% and 90% points. Its count includes its share of the bonds, so a formally empty shell has one too.", "What a shell has below the lowest energy that is counted, as in the 2s bands of N, O and F, is left out, so its count can be short.", "Energies are from the valence-band top, and states are counted down to −12 eV, or −17 for K 3p. A shell may have gaps between its marks, so its centre is a mean and needn't be a level. Weight in a distant band can pull a mark far out, and the centre too.", "The shares of the highest filled and the lowest empty state are means over any states that are degenerate with them. Those within 0.3 eV can differ, since a flatter band nearby can outweigh that state.", "The rest of the states lies in shells that aren't named, such as most elements' outer s, or in no orbital, as between the atoms. Most metals' empty p shells aren't projected on, so their neighbours' counts and shares take in part of that weight.", "The remaining notes are on the crystal's structure and ground state.", "In a chromate or an alkali metal's vanadate, the gap in r²SCAN can be too wide, as four were by 15 to 23% in our tests."], "values": {"filled_shells": {"K 3p": {"electrons_per_atom": 6.0, "centre_eV": -10.57, "lower_mark_eV": -10.7, "upper_mark_eV": -10.5}, "Cr 3d": {"electrons_per_atom": 3.9, "centre_eV": -3.38, "lower_mark_eV": -4.2, "upper_mark_eV": -2.6}, "O 2p": {"electrons_per_atom": 4.7, "centre_eV": -1.86, "lower_mark_eV": -3.8, "upper_mark_eV": -0.2}}, "shares_within_0.3_eV_of_the_valence_band_top_percent": {"O 2p": 99, "the rest": 1}, "shares_within_0.3_eV_of_the_conduction_band_bottom_percent": {"Cr 3d": 55, "O 2p": 39, "the rest": 6}, "shares_of_the_highest_filled_state_percent": {"O 2p": 99, "the rest": 1}, "shares_of_the_lowest_empty_state_percent": {"Cr 3d": 56, "O 2p": 38, "the rest": 6}}, "structure": {"cell": {"a": 12.976, "b": 7.369, "c": 7.426, "beta": 91.89}, "sites": [["K", "8f", 0.146, 0.1447, 0.3624], ["Cr", "8f", 0.1033, 0.3264, 0.8684], ["O", "4e", 0, 0.5664, 0.25], ["O", "8f", 0.059, 0.1952, 0.022], ["O", "8f", 0.165, 0.2034, 0.7285], ["O", "8f", 0.1774, 0.5203, 0.4541]], "relaxed_in": "r²SCAN", "starting_structure": "a measured one from the Crystallography Open Database"}, "ground_state": {"method": "r²SCAN", "program": "our DFT code", "energy_above_hull_meV_per_atom": 0, "magnetic_order": "none"}, "notes_on_the_results": {"notes": ["The highest energy at which K 3p holds most of the states is −10.46 eV, and the next band begins 5.90 eV above that."]}, "run_times": {"this_property": ["Our DFT code, r²SCAN single point with density of states (22 atoms, 4×4×4 k-mesh, 648-point k-mesh for the density of states): 48 s on 16 vCPUs (AMD EPYC)."]}}